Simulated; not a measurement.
{"formula": "BaPdNp2S4", "space_group": "Cmcm", "property": "band gap", "method": {"name": "HSE06, without phonons or spin–orbit coupling", "program": "dft", "known_error": "We have no test on such magnets, and in our tests on four magnetic dioxides of actinides HSE06 missed the measured gap by 0.3 eV on average."}, "notes": ["Spin–orbit coupling, which is left out, splits the 5f bands of neptunium, and may change this gap markedly.", "HSE06 with spin–orbit coupling isn't set up here for magnets.", "Coordinates of k are in the reciprocal axes of the conventional cell.", "The remaining notes are on the crystal's structure and ground state.", "A partly filled 5f shell has several states in r²SCAN, and a calculation can end in one that is up to 0.1 eV per atom above the lowest, with another gap and another ranking of the magnetic orders.", "The ground state's moments on neptunium are the spins alone, without the orbital moments that spin–orbit coupling brings. The real moments on neptunium, and their order, may be quite different, or they may vanish.", "r²SCAN puts the filled 5f levels of neptunium too high and the empty ones too low, so the real gap may be much wider than r²SCAN's.", "r²SCAN can choose the wrong magnetic order, or give one to a crystal that really has none."], "structure": {"cell": {"a": 4.106, "b": 13.703, "c": 13.914}, "sites": [["Ba", "4c", 0, 0.1124, 0.25], ["Pd", "4c", 0, 0.8431, 0.25], ["Np", "8f", 0, 0.367, 0.0672], ["S", "4a", 0, 0, 0], ["S", "4c", 0, 0.4469, 0.25], ["S", "8f", 0, 0.2691, 0.6112]], "relaxed_in": "r²SCAN", "starting_structure": "a calculated one from the Alexandria database"}, "values": {"band_gap_eV": 0.69, "gap_type": "indirect", "valence_top_at": "Γ", "conduction_bottom_at": "zone-boundary point k = (0, 1, 0.5)", "least_direct_gap_eV": 0.98, "least_direct_gap_at": "zone-boundary point k = (0, 1, 0.5)", "band_gap_with_spin_orbit_eV": null}, "ground_state": {"method": "r²SCAN", "program": "dft", "energy_above_hull_meV_per_atom": 0, "band_gap_eV": 0.13, "band_gap_with_spin_orbit_eV": 0.0, "magnetic_order": "antiferromagnetic"}, "run_times": {"this_property": ["HSE06 single point with band energies, with its SCF unconverged, 2 runs (16 atoms, 24 k-points, bands at 4 k-points, spin-polarised): 2.8 to 4.8 min each on 16 vCPUs (Intel Xeon).", "PBEsol+U single point, 2 runs (16 atoms, 12 k-points, spin-polarised): 67 s to 3.3 min each on 4 vCPUs (Intel Xeon).", "PBEsol+U search for the lowest filling of the orbitals (16 atoms, 12 k-points, spin-polarised, light settings): 4.0 min on 4 vCPUs (Intel Xeon).", "HSE06 single point with band energies, 2 runs (16 atoms, 24 k-points, spin-polarised): 11 min (bands at 4 k-points) and 15 min (bands at 7 k-points) on 16 vCPUs (Intel Xeon).", "Together these used 9.6 vCPU-hours."]}}